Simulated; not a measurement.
{"formula": "BaCu2Sb2", "space_group": "I4/mmm", "property": "vacancy", "of": {"defect": "Ba vacancy", "site": ["Ba", "4e", 0, 0, 0.3349], "charge": 0}, "method": {"name": "r²SCAN supercell, relaxed in a fixed cell", "program": "dft", "known_error": "In 25 pure metals the vacancy's energy was 0.3 eV from the measured one on average and up to 1.1 eV off; no alloy or metallic compound was checked, and of magnetic compounds only two oxides, whose O vacancies were 0.3 and 0.9 eV too high."}, "notes": ["It is in a supercell of 60 atoms that repeats every 9.3 Å.", "In the compound the chemical potential of Ba is at most its element's, and wherever it is lower, the vacancy costs less by as much.", "An element's sites are numbered in the order in which the structure lists them.", "The values leave out spin–orbit coupling."], "caution": "The crystal's structure or ground state is in some doubt; see the notes after the results.", "values": {"formation_energy_with_its_atom_put_in_its_element_eV": 3.8, "the_same_with_no_atom_moved_eV": 3.88, "element_as": "bcc Ba (space group Im-3m)", "change_of_net_moment_muB": 0.0}, "structure": {"cell": {"a": 4.67, "c": 32.666}, "sites": [["Ba", "2a", 0, 0, 0], ["Ba", "4e", 0, 0, 0.3349], ["Cu", "4e", 0, 0, 0.2074], ["Cu", "8g", 0, 0.5, 0.0843], ["Sb", "4d", 0, 0.5, 0.25], ["Sb", "4e", 0, 0, 0.1259], ["Sb", "4e", 0, 0, 0.4549]], "relaxed_in": "r²SCAN", "starting_structure": "a calculated one from the Materials Cloud three-dimensional crystals database, as copied in the data set Massive Atomic Diversity"}, "ground_state": {"method": "r²SCAN", "program": "dft", "energy_above_hull_meV_per_atom": 9, "magnetic_order": "none"}, "notes_on_the_results": {"notes": ["Of the sites that DFT relaxed, the cheapest is Ba2.", "Relaxing moves the nearest atoms: 9 Cu by between 0.36 Å inwards and 0.23 Å outwards; 9 Sb by between 0.15 Å inwards and 0.09 Å outwards. The distances that shorten by 0.4 Å or more, to under 3.6 Å, are 4 Cu–Cu from 3.30 to 2.88 Å.", "The vacancy is set against the supercell relaxed without it, which lies 0.11 eV under the undistorted crystal. A learned potential (PET-OMat) finds the crystal itself ready to distort, as DFT does, so DFT started from the undistorted crystal. Other minima weren't looked for, and one may be lower. Also relaxed: Ba1, 0.03 eV higher (its largest move is Cu's 0.34 Å and its shortest new contact is Cu–Cu at 2.87 Å).", "The remaining notes are on the crystal's structure and ground state.", "The crystal lies 9 meV per atom above another structure of this formula, one built by analogy with a form of BaNi₂As₂, in space group C2/m.", "Another structure of this formula, one from the Materials Project in space group P4/nmm, lies 6 meV per atom below the crystal."]}, "run_times": {"this_property": ["The learned potential PET-OMat, relaxations of a supercell with a vacancy (59 atoms, 2 defect positions): 53 s on 16 vCPUs (AMD EPYC).", "r²SCAN relaxation in a fixed cell, 3 runs (12 k-points): from 95 s (59 atoms, 9 steps) to 2.5 min (59 atoms, 10 steps) on 16 vCPUs (AMD EPYC), summing to 5.8 min.", "r²SCAN single point, 9 runs: from 50 s (59 atoms, 12 k-points) to 6.4 min (60 atoms, 108 k-points) on 16 vCPUs (AMD EPYC), summing to 24 min.", "r²SCAN single point (15 atoms, 48 k-points): 18 s on 4 vCPUs (AMD EPYC).", "Together these used 8.1 vCPU-hours.", "Its runs, timed or not, include those on the perfect crystal, but not any shared ones behind its element's energy."]}}